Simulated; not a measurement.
{"formula": "Cr3PtN", "space_group": "P-4m2", "property": "surface energy and work function", "of": {"face": "(0 0 1)", "terminations": ["CrPt, with Cr at 1.90 Å beneath it as cut", "Cr, with N at 0.11 Å beneath it as cut"]}, "method": {"name": "r²SCAN on a slab", "program": "dft", "known_error": "In our r²SCAN tests on four faces of Fe and Ni, work functions were 0.25 to 1.0 eV too low, and Fe's mean surface energy matched measurement; other magnets' are untested."}, "notes": ["The slab was started in the crystal's magnetic order, and no other was tried at the face.", "The surface stress is rough: in our test on one face of a metal, it went from 0.8 to 1.9 N/m with the mesh and the thickness.", "The moments are sizes, for each element's outermost atoms, however deep those lie. Each is within a sphere whose radius is about 0.4 of its atom's shortest bond, so a change in that bond at the face changes the value by that alone.", "The cut breaks 25.9 Cr–Cr (2.73 to 2.89 Å), 25.9 Cr–Pt (2.73 to 2.89 Å) and 6.5 Cr–N (2.01 Å) bonds per nm², for the two new faces together.", "The slab's two sides differ, so its energy and stress are their means, and any pair of numbers is in the order of the terminations.", "The slab is bare and stoichiometric. A learned potential (PET-OMat) chose its cut and starting positions, from which r²SCAN relaxed it, with its middle held. A reconstruction may have been missed, and no other thickness was tried.", "The values leave out spin–orbit coupling.", "The remaining notes are on the crystal's structure and ground state.", "A non-collinear magnetic order, of which none was calculated, may be lower.", "r²SCAN can give a metal moments that are too large, or that the real one lacks, and can choose the wrong order.", "r²SCAN puts the magnetic metals Cr, Fe and Co too low in energy beside many of their compounds, so this crystal's energy above the hull may be too high."], "values": {"mean_surface_energy_J_per_m2": 1.89, "work_function_eV": [4.07, 4.22], "mean_tensile_surface_stress_averaged_over_directions_N_per_m": 1.2, "outer_atoms_move_out_from_slab_middle_A": [{"Cr": 0.0, "Pt": -0.14}, {"Cr": -0.09}], "moment_within_spheres_of_topmost_atoms_μB": [{"Cr": 2.84}, {"Cr": 2.59}], "their_moment_within_spheres_in_the_crystal_μB": [{"Cr": 2.47}, {"Cr": 2.35}]}, "structure": {"cell": {"a": 3.926, "c": 4.015}, "sites": [["Cr", "1a", 0, 0, 0], ["Cr", "2g", 0, 0.5, 0.473], ["Pt", "1b", 0.5, 0.5, 0], ["N", "1d", 0, 0, 0.5]], "relaxed_in": "r²SCAN", "starting_structure": "a calculated one from the Materials Project", "slab": {"atoms": 20, "thickness_A": 16.1, "surface_cell": {"a": 3.93, "b": 3.93, "gamma": 90.0}}}, "ground_state": {"method": "r²SCAN", "program": "dft", "energy_above_hull_meV_per_atom": 18, "magnetic_order": "antiferromagnetic"}, "notes_on_the_results": {"notes": ["The remaining notes are on the crystal's structure and ground state.", "The crystal's relaxation began in space group Pm-3m with 5 atoms in the primitive cell, and didn't keep that symmetry."]}, "run_times": {"this_property": ["The learned potential PET-OMat, first guess at the structure, which DFT may not use (10 atoms): 10 s on 4 vCPUs (AMD EPYC).", "The learned potential PET-OMat, screening and relaxations of candidate slabs, 3 runs (at most 96 atoms): from 39 s (1 face) to 2.0 min (12 faces) on 16 vCPUs (AMD EPYC), summing to 3.4 min.", "r²SCAN relaxation in a fixed cell, 5 runs (spin-polarised, cell with vacuum): from 1.7 min (20 atoms, 100 k-points, 6 steps) to 6.5 min (40 atoms, 40 k-points, 10 steps) on 16 vCPUs (Intel Xeon), summing to 19 min.", "r²SCAN single point, 8 runs (spin-polarised): from 28 s (10 atoms, 1,764 k-points) to 4.8 min (40 atoms, 70 k-points, cell with vacuum) on 16 vCPUs (Intel Xeon), summing to 16 min.", "Together these used 10 vCPU-hours.", "These runs were for 5 cuts of its faces together."]}}